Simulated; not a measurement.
{"material": "Pm-3m TmMg(100) on I4/mmm TiAl₃(001)", "family": "joints between two conductors", "design": {"substrate": "TiAl3", "film": "TmMg", "fit": 1}, "method": "One abrupt interface between two stoichiometric slabs in vacuum, at 0 K, with the film strained to the substrate. Indices are on the axes of each space group's standard setting. Each crystal was relaxed beforehand in r²SCAN+rVV10 in VASP. The learned potential PET-MAD ranked its faces and endings, and with D3 chose the arrangement, and but for magnetic metals and some other magnets set the film's thinning and inner displacements and each slab's far face, which DFT holds as they are. r²SCAN+rVV10 in our DFT code (PAW, 480 eV, dipole correction) relaxed up to 6 Å on each side of the interface, and the same atoms of each slab alone, for up to three pairs of endings. The values are those of the pair with the highest work of separation less the cost of its two cuts, which is the potential's less what the bare slabs gain in DFT.", "check_against_measurements": {"summary": "The works were compared with published values for 30 pairs. The 6 pairs of solid elements, whose values rest on estimated surface energies, were 0.27 J/m² off (root mean square), but the 24 of a metal on a carbide, nitride or boride, mostly measured as liquid drops and then raised by 28% (the median by which the solid metals' calculated surface energies exceed their liquids' measured surface tensions), were 1.3 J/m² too high on average, and their differences hardly beat predicting none (1.15 against 1.26 J/m²). The work functions of 41 faces, nearly all of elements, were 0.31 eV off, and 0.11 eV too low on average. Works between other compounds, and the distance, are unchecked. About a fifth of the library was added after this comparison: most of its magnets, ordered alloys and semimetals, every crystal of over 24 atoms, and those with Pr, Nd or a noble gas.", "properties": {"work of separation": {"bar": "missed, with an error in a change of 1.18 J/m², against a bar of 0.45 and 1.44 for predicting no change", "least_change_taken_as_resolved": "1.45 J/m²"}, "contact potential": {"bar": "missed, with an error in a change of 0.41 eV, against a bar of 0.30 and 0.82 for predicting no change", "least_change_taken_as_resolved": "0.45 eV"}}}, "known_limit": "Where our DFT code holds a lanthanide's 4f shell in the core, it uses pslibrary's PAW files with an added f projector. That projector was set by agreement with VASP, so a repeat in VASP isn't wholly independent.", "warnings": ["The 4f electrons of Tm are held in the core, as for a trivalent atom, by pslibrary's PAW files with an added f projector that was set by agreement with VASP.", "Nothing tests how far the two crystals would react in time, or whether this interface could be grown. Other faces, endings or oxygen contents can give very different values."], "substrate": {"formula": "TiAl3", "space_group": "I4/mmm", "lattice_lengths_A": [3.816, 3.816, 8.548], "face": "(001)", "cells_in_the_ending": 1, "outer_planes_before_relaxing": "Al₂, TiAl at 2.1 Å", "on_the_relaxed_bare_face": "each element's outermost atom lies at a depth of 0.0 Å for Al and 2.0 Å for Ti", "bare_work_function_eV": 4.24}, "film": {"formula": "TmMg", "space_group": "Pm-3m", "lattice_lengths_A": [3.736, 3.736, 3.736], "face": "(100)", "cells_in_the_ending": 1, "outer_planes_before_relaxing": "Tm, Mg at 1.9 Å", "on_the_relaxed_bare_face": "each element's outermost atom lies at a depth of 0.0 Å for Tm and 1.7 Å for Mg", "note": "The lattice lengths are the unstrained crystal's, and the bare levels the strained film's.", "bare_work_function_eV": 3.13}, "fit": "1 cell of TmMg(100) on 1 of TiAl₃(001), with [001] along [100], in 14.6 Å² and 20 atoms; the film is strained by +2.1% and +2.1% in the plane and −2.4% along its normal", "values": {"work_of_separation_J_per_m2": 2.76, "shortest_distance_across_A": 2.98, "contact_potential_eV": -1.11}, "standard_errors": {"contact_potential_eV": 0.06, "shortest_distance_across_A": 0.09}, "definitions": {"work_of_separation_J_per_m2": "The energy to part the interface into two relaxed slabs, with the film still strained.", "shortest_distance_across_A": "The shortest distance between an atom of the substrate and one of the film.", "contact_potential_eV": "The film's work function less the substrate's, on the bare faces that join.", "standard_errors": "Rough allowances for tied endings, a field in a slab, charge in r²SCAN's bands or a semimetal's gap on the k-mesh. They aren't statistical, and leave out the method's own error."}, "search": ["the learned potential PET-MAD, with D3's dispersion, relaxed 32 placings of 4 pairs of endings, and has a work of separation of 2.88 J/m² for this one", "TiAl₃ ends, before relaxing and in one cell of its face, in Al₂, TiAl at 2.1 Å", "TmMg ends, before relaxing and in one cell of its face, in Tm, Mg at 1.9 Å", "the potential has no spin, and was given Y in place of Tm"], "other_endings": ["in the same DFT with TiAl₃ ending in TiAl, Al₂ at 2.1 Å, which ranks 0.03 J/m² behind: contact potential −1.22 eV and work of separation 2.76 J/m², with a bare work function of 4.35 eV for TiAl₃ and Tm–Al nearest across (its joined cell's furthest atom, of Al, moved 0.23 Å)", "in the same DFT with TmMg ending in Mg, Tm at 1.9 Å, which ranks 0.55 J/m² behind: contact potential −0.66 eV and work of separation 2.22 J/m², with a bare work function of 3.57 eV for TmMg and Mg–Al nearest across (its joined cell's furthest atom, of Mg, moved 0.51 Å)", "another pair of endings ties with the first, in this ranking or in the potential's alone, so its values could have come first"], "bonding": "shortest distance across 2.98 Å (Tm–Al, the film's atom first); contacts within 1.17 times their covalent radii and 0.7 Å of both atoms' shortest: Tm–Al 27.5 per nm² at 2.98 Å", "structure": {"cell_A": [[3.816, 0.0, 0.0], [0.0, 3.816, 0.0], [0.0, 0.0, 40.32]], "symbols": "Ti Al Al Al Ti Al Al Al Ti Al Al Al Mg Tm Mg Tm Mg Tm Mg Tm", "substrate_atoms": 12, "positions_from_the_learned_potential_A": [[1.91, 1.9, 7.13], [3.81, 3.81, 7.02], [1.9, 3.81, 9.17], [3.81, 1.91, 9.17], [3.82, 3.82, 11.38], [1.91, 1.91, 11.31], [3.81, 1.91, 13.46], [1.91, 0.0, 13.47], [1.91, 1.91, 15.62], [0.0, 0.0, 15.56], [1.91, 0.0, 17.63], [3.82, 1.91, 17.63], [0.01, 0.01, 33.3], [1.91, 1.92, 31.36], [0.01, 0.01, 29.45], [1.91, 1.92, 27.59], [0.01, 0.01, 25.77], [1.91, 1.92, 23.89], [0.0, 0.01, 22.04], [1.91, 1.92, 20.04]], "relaxed_positions_A": [[1.91, 1.9, 7.13], [3.81, 3.81, 7.02], [1.9, 3.81, 9.17], [3.81, 1.91, 9.17], [3.82, 3.82, 11.38], [1.91, 1.91, 11.31], [3.82, 1.91, 13.51], [1.91, 0.0, 13.51], [1.91, 1.91, 15.69], [0.0, 0.0, 15.62], [1.91, 0.0, 17.72], [3.82, 1.91, 17.72], [0.0, 0.01, 33.07], [1.91, 1.91, 31.13], [0.01, 0.01, 29.22], [1.91, 1.91, 27.37], [0.0, 0.01, 25.54], [1.91, 1.91, 23.71], [0.0, 0.01, 21.96], [1.91, 1.91, 20.0]], "largest_force_eV_per_A": 0.043}, "run_times": ["structure search with the learned potential PET-MAD and D3 (20 atoms): 92 s on 16 vCPUs (Intel Xeon).", "r²SCAN+rVV10 relaxation of a slab in our DFT code, 7 runs (8 to 20 atoms): 16 to 75 s each on 16 vCPUs (Intel Xeon).", "r²SCAN+rVV10 single point of a slab in our DFT code, 7 runs (8 to 20 atoms): 7 to 54 s each on 16 vCPUs (AMD EPYC, Intel Xeon)."]}